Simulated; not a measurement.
{"material": "amorphous In₈₉Hf₁₁ oxide", "family": "amorphous oxide semiconductors", "design": {"base": "In", "second": "Hf", "second_percent": 11, "third": null, "third_percent": 0, "fourth": null, "fourth_percent": 0}, "nominal_atomic_percent": {"Hf": 4.31, "In": 34.83, "O": 60.86}, "method": "One cell of this glass, which learned potentials quenched from the melt and DFT then relaxed. One cell's values scatter about the glass's. Springs kept the hot anions from pairing. So fast a quench leaves more disorder than a real glass has, and the composition may really crystallise or unmix. VASP then calculated the cells in r²SCAN+rVV10 at one k-point, without spin. A cell counts as relaxed if no force is over 0.15 eV/Å. A learned potential proposes how the ions follow a strain or a field, and directions in which it slides are pinned. That can leave one cell's modulus a fifth too high. The moduli are Voigt's averages, an upper bound. Neighbours are counted within 1.32 times the cation's usual distance to its three nearest anions, and their means are over the cations. The mean bond length averages each kind of bond's median. The formation energy is from the elements' crystals and molecules, whose runs had their own cutoff and k-meshes, with no correction. The electrons' responses are plain r²SCAN's. ε∞ is from our DFT code, by perturbation theory on a 3×3×3 mesh, with the cells as VASP had relaxed them. The ions' part of κ is VASP's, with Born charges from a finite field at one k-point. The spectrum is VASP's, of independent electrons on a 3×3×3 mesh, with the empty bands raised by HSE06's shift. Tauc's line is fitted where α is 30,000 to 200,000 per cm, and no gap is given where it ends well below the cells' lowest transitions. The index is at 633 nm, from our DFT code's ε∞, with that spectrum's dispersion.", "check_against_measurements": {"summary": "Against measurements on dense films and bulk glasses of oxides and oxynitrides, this method's mean error, and its root-mean-square error in a change, were: density 1% low and 5% (45 cases); Young's modulus 18% low and 21% (29 cases); index 1% high and 3% (34 cases); dielectric constant κ 3% low and 37% (76 cases); Tauc gap 13% low and 23% (31 cases, and 1 with no value). Over amorphous materials of all sorts, they were 1% high and 2% for 50 bond lengths, and 1% high and 13% for 53 coordination numbers. No formation energy or thermal conductivity was compared. Those cases had ε∞ from VASP's finite field at one k-point, so the index and κ with our DFT code's ε∞ haven't been compared with measurements.", "properties": {"density": {"bar": "met", "least_change_taken_as_resolved": "12%"}, "Young's modulus": {"bar": "missed, with an error in a change of 21% (23% among films), against a bar of 11% and 64% for predicting no change", "least_change_taken_as_resolved": "26%"}, "refractive index": {"bar": "missed, with an error in a change of 4.1% among films, against a bar of 3.5% and 19% for predicting no change", "least_change_taken_as_resolved": "7%"}, "dielectric constant κ": {"bar": "missed, with an error in a change of 37% (45% among films), against a bar of 15% and 90% for predicting no change", "least_change_taken_as_resolved": "57%"}, "mean bond length": {"bar": "missed, with an error in a change of 2.7% among films, against a bar of 2% and 22% for predicting no change", "least_change_taken_as_resolved": "4%"}, "mean coordination number": {"bar": "missed, with an error in a change of 13% (15% among films), against a bar of 10% and 69% for predicting no change", "least_change_taken_as_resolved": "17%"}}}, "atoms_in_the_cell": {"Hf": 4, "In": 34, "O": 59}, "density_g_per_cm3": 6.976, "youngs_modulus_gpa": 98.196, "mean_coordination": 5.605, "mean_bond_length_angstrom": 2.147, "formation_energy_ev_per_atom": -1.994, "static_dielectric_constant": 18.122, "refractive_index": 2.135, "bulk_modulus_gpa": 87.369, "shear_modulus_gpa": 37.403, "electronic_dielectric_constant": 4.326, "hse06_gap_between_levels_at_gamma_ev": 2.433, "failures": [], "structure_from_the_learned_potential": {"cubic_cell_side_angstrom": 11.007, "positions_angstrom": {"Hf": [[5.508, 4.522, 4.267], [0.104, 6.222, 8.541], [8.557, 3.813, 8.856], [2.765, 9.4, 8.654]], "In": [[8.398, 9.293, 9.268], [4.443, 10.628, 3.189], [2.12, 4.809, 6.088], [7.501, 10.544, 3.582], [10.171, 10.534, 6.177], [2.284, 2.298, 3.527], [2.167, 2.853, 8.875], [5.422, 8.983, 10.758], [10.647, 3.367, 0.545], [0.192, 5.863, 2.62], [10.979, 2.764, 6.171], [4.862, 3.548, 7.261], [5.121, 2.375, 1.721], [5.704, 3.912, 10.181], [1.806, 0.517, 0.728], [10.069, 9.022, 2.633], [10.632, 0.785, 9.259], [0.447, 7.782, 5.614], [3.29, 6.275, 9.606], [2.21, 10.586, 5.524], [9.206, 5.475, 5.864], [0.242, 8.803, 10.718], [5.593, 0.911, 9.326], [5.705, 9.609, 6.644], [3.171, 5.129, 1.862], [3.747, 7.227, 5.009], [7.488, 1.799, 6.467], [8.725, 6.404, 0.04], [6.688, 7.503, 4.221], [2.775, 8.244, 2.069], [8.346, 4.082, 2.948], [6.441, 6.796, 8.145], [10.06, 1.483, 3.462], [8.19, 0.905, 0.524]], "O": [[4.2, 3.958, 0.534], [1.232, 9.571, 1.487], [5.888, 9.632, 4.538], [5.011, 5.311, 8.669], [7.551, 4.785, 10.382], [6.389, 3.816, 2.581], [3.893, 3.649, 3.255], [3.454, 1.075, 1.833], [7.472, 5.519, 4.511], [9.454, 5.117, 1.564], [3.227, 6.795, 0.587], [10.328, 6.472, 4.355], [1.04, 9.605, 6.92], [2.151, 6.883, 6.302], [1.524, 7.706, 9.237], [9.822, 7.612, 9.663], [6.726, 2.939, 8.409], [9.278, 2.237, 10.12], [3.658, 9.864, 6.947], [7.224, 8.656, 7.704], [5.568, 7.491, 6.102], [10.156, 4.91, 9.764], [0.017, 4.786, 6.931], [0.366, 0.953, 5.109], [6.349, 2.013, 0.032], [1.188, 3.697, 4.609], [4.325, 8.025, 9.085], [0.763, 1.604, 2.268], [6.095, 3.1, 5.597], [3.045, 9.079, 4.102], [10.811, 9.388, 4.501], [1.372, 10.436, 9.832], [10.124, 7.185, 7.052], [6.172, 0.717, 2.576], [4.205, 5.121, 5.725], [8.55, 0.538, 5.091], [9.299, 10.75, 7.975], [10.465, 7.522, 1.301], [9.099, 2.438, 1.796], [1.863, 5.009, 8.857], [7.073, 7.638, 10.298], [4.237, 2.536, 9.13], [9.716, 10.373, 10.665], [9.414, 3.327, 4.56], [9.162, 10.888, 2.318], [1.055, 2.106, 10.531], [6.139, 0.495, 7.336], [1.177, 4.45, 1.509], [2.179, 6.558, 3.213], [4.082, 10.487, 9.801], [8.006, 5.404, 7.614], [6.935, 10.497, 10.351], [2.872, 3.087, 6.902], [9.152, 2.71, 7.24], [4.59, 9.171, 1.635], [5.024, 6.444, 3.466], [0.764, 1.69, 7.811], [8.064, 8.535, 3.164], [3.405, 0.88, 4.558]]}}, "structure_relaxed_by_dft": {"cubic_cell_side_angstrom": 10.98, "positions_angstrom": {"Hf": [[5.494, 4.5, 4.268], [0.111, 6.208, 8.518], [8.546, 3.786, 8.84], [2.738, 9.364, 8.616]], "In": [[8.37, 9.255, 9.253], [4.437, 10.628, 3.191], [2.121, 4.805, 6.093], [7.491, 10.503, 3.571], [10.163, 10.531, 6.179], [2.259, 2.316, 3.508], [2.15, 2.831, 8.827], [5.391, 8.943, 10.742], [10.64, 3.348, 0.563], [0.212, 5.81, 2.65], [10.952, 2.77, 6.131], [4.847, 3.515, 7.241], [5.101, 2.378, 1.715], [5.692, 3.901, 10.157], [1.808, 0.523, 0.707], [10.045, 8.978, 2.628], [10.596, 0.776, 9.23], [0.465, 7.779, 5.604], [3.295, 6.25, 9.595], [2.219, 10.608, 5.526], [9.178, 5.469, 5.844], [0.247, 8.774, 10.704], [5.558, 0.889, 9.315], [5.692, 9.572, 6.637], [3.205, 5.156, 1.882], [3.72, 7.225, 5.002], [7.479, 1.767, 6.463], [8.707, 6.38, 0.053], [6.653, 7.483, 4.188], [2.763, 8.251, 2.086], [8.316, 4.07, 2.939], [6.415, 6.765, 8.106], [10.029, 1.466, 3.441], [8.149, 0.896, 0.532]], "O": [[4.183, 3.976, 0.525], [1.224, 9.57, 1.499], [5.873, 9.613, 4.528], [4.996, 5.286, 8.64], [7.538, 4.767, 10.362], [6.359, 3.839, 2.549], [3.885, 3.642, 3.254], [3.44, 1.081, 1.825], [7.445, 5.504, 4.499], [9.449, 5.094, 1.57], [3.241, 6.818, 0.595], [10.31, 6.472, 4.352], [1.05, 9.589, 6.921], [2.155, 6.883, 6.34], [1.528, 7.674, 9.222], [9.804, 7.581, 9.644], [6.706, 2.926, 8.389], [9.246, 2.218, 10.099], [3.653, 9.866, 6.93], [7.226, 8.616, 7.672], [5.552, 7.459, 6.077], [10.144, 4.878, 9.735], [0.018, 4.776, 6.922], [0.394, 0.957, 5.067], [6.324, 2.002, 0.032], [1.175, 3.747, 4.568], [4.322, 7.999, 9.035], [0.742, 1.642, 2.221], [6.091, 3.069, 5.574], [3.02, 9.086, 4.112], [10.751, 9.37, 4.504], [1.358, 10.408, 9.795], [10.106, 7.182, 7.037], [6.178, 0.736, 2.573], [4.199, 5.109, 5.723], [8.544, 0.535, 5.072], [9.242, 10.733, 7.951], [10.473, 7.478, 1.309], [9.054, 2.429, 1.793], [1.878, 4.991, 8.8], [7.052, 7.612, 10.295], [4.207, 2.515, 9.108], [9.688, 10.333, 10.642], [9.395, 3.321, 4.553], [9.143, 10.848, 2.304], [1.05, 2.105, 10.483], [6.114, 0.484, 7.327], [1.216, 4.454, 1.488], [2.175, 6.562, 3.24], [4.041, 10.448, 9.798], [7.993, 5.386, 7.597], [6.904, 10.457, 10.33], [2.858, 3.044, 6.85], [9.142, 2.693, 7.224], [4.588, 9.164, 1.655], [4.985, 6.422, 3.441], [0.753, 1.653, 7.756], [8.034, 8.492, 3.116], [3.413, 0.921, 4.546]]}}, "run_times": ["r²SCAN response to a field in our DFT code, 3 runs (97 to 102 atoms): 29 to 38 s each on one H100."]}